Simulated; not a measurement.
{"property": "capture of carriers at a defect's level", "host": "wurtzite GaN", "formula": "GaN", "space_group": "P6_3mc", "defect": "K on a site of Ga", "symbol": "K_Ga", "level": "(+1/0)", "series": ["Capture at the levels of K_Ga in wurtzite GaN", "Capture at the (+1/0) level of K_Ga in wurtzite GaN, alone and with a neighbouring defect", "Capture at the (+1/0) level of defects on a site of Ga in wurtzite GaN", "Capture at the (+1/0) level of K on a cation's site, in several hosts"], "method": "Every value is calculated by DFT, and not measured, in our plane-wave PAW DFT code. Each is under its method's name: the screened hybrid HSE06; DD-r²SCAN, which is r²SCAN with a share of 1/ε∞ = 0.184 of unscreened exact exchange; the middle-range hybrid HISS; or plain r²SCAN, whose gap is too narrow. The cell has 156 sites, on r²SCAN's lattice, with one mean-value k-point and smooth cutoffs centred on 480 eV (HSE06 and HISS) and 510 eV (DD-r²SCAN and r²SCAN). Each charge's start came from a search of many sites, shapes and spins in r²SCAN and HSE06. HSE06 relaxed those starts. To find two states that a downhill path joins, one charge's structure is then given the other charge and relaxed. Each method relaxed both states at those spins, and followed each along the line through the minima, with closed shells kept unpolarised. Lower electronic states were searched for at both minima's structures, and not at the other points. The points take a looser SCF tolerance than the default, which moved a test's energy by under 0.2 meV. Where the carrier leaves its orbital on the defect, the difference of the two curves is extended as a straight line. Levels have Kumagai and Oba's correction (Phys. Rev. B 89, 195205), and count from that method's own band edges. The ions beyond the cell are added, as a second vibration that a point charge displaces, to the relaxation energies, Huang–Rhys factors, light, barriers and cross-sections. Cross-sections follow Alkauskas, Yan and Van de Walle (Phys. Rev. B 90, 075202), on each method's anharmonic curves. All take HSE06's electron–phonon coupling with the bands within 26 meV of the edge, uncorrected for the cell's charge, and a point charge's Sommerfeld factor at HSE06's harmonic mean mass. That analysis is by our own code. There is no spin–orbit coupling, dispersion term, vibrational entropy or narrowing of the gap by vibrations.", "lab_check": {"result": "This kind missed most of the marks that were set before it was compared with measurements. Only its levels passed. The figures are HSE06's, mostly for Si, Ge and GaN, and no gate oxide or silicon nitride was checked.", "levels": "Passed in HSE06 and DD-r²SCAN, and missed in the other two. 55 of 57 were found, and missed by 0.13 eV on average (10% of the gap), and by up to 0.67. DD-r²SCAN's missed by 0.13, HISS's by 0.18 and r²SCAN's by 0.28. Differences within a host missed by 0.14 eV, which is 90% of their mean size, though those over 0.2 eV had the right sign in 93% of pairs. The only three in oxides (Ga₂O₃ and ZnO) were all about 0.4 eV too shallow (34 to 71% of their depth). HSE06's gaps of GaN and AlN are 8% too narrow, and the other hybrids' 5 to 16% too wide. Oxides' gaps may be further off.", "relaxation_energies": "Missed. 20 were too large by 0.17 eV on average (53% of the measured mean), as an offset and not a factor, and the other hybrids' were larger still. In GaN about 0.07 eV of that comes from how the measured ones are defined. Changes within a host were good to 28%, and those over 0.1 eV had the right sign in 96% of pairs. Ten phonon energies were 37% too low, largely as they leave out the ions beyond the cell.", "light": "Missed. All 16 energies were too low, by 0.45 eV on average (17%; DD-r²SCAN's missed by 12% and HISS's by 11%) and by up to 1.3 in ZnO, though changes over 0.2 eV within a host all had the right sign. Ten widths in GaN were within 11% on average, but their order was unreliable.", "cross_sections": "Missed badly. 30 of 44 got a value. The 16 that release under three times their relaxation energy were off by a median factor of 10, and by up to 10⁵. The other 14 were off by a median factor of about 6,000, and by up to 10¹⁰ or more, nearly all too low, as were all 7 at attractive centres.", "barriers": "Missed. The cross-sections' own had a value for only 11, which missed by 0.02 eV on average, or as much as their size. Of the 16 classical barriers on the curves, 8 were under 0.1 eV, and the rest were 0.12 to 2.3 eV. So a high barrier or a small cross-section here doesn't show that the real capture is slow."}, "known_error": "A random sample, of 69 levels of 25 defects, was repeated in HSE06 in a cell about twice as large, at one k-point. In gaps over 2 eV the levels moved by 0.3% of the gap on average, the relaxation energies by 1.5% of their mean and the barriers by 5% of theirs. In narrower gaps those were 1.3%, 7% and 27%, the last mostly in a few cases. Cross-sections typically moved under twofold, but at worst by over 10⁵ (in Ge). By the later, fuller set of those repeats, about one in nine distances between the minima, and one in seven Huang–Rhys factors, moved by 10% or more. Searching 26 crossings in all coordinates changed their barriers by about 20% of their mean, and lowered 5 by over 0.1 eV. In a small cell, VASP's HSE06 repeated 172 sums of the two relaxation energies to 0.3% of their mean in the wider gaps, and to 0.5% in the narrower. In one more it ended in another electronic state, and was 55% higher. A barrier that rests on an extended curve is rough. Searching 47 defects again, with three times the random moves, found a state that was over 0.1 eV lower at 5 of their 154 stable charges (3%), all in oxides.", "definitions": "Q is the mass-weighted distance along the straight line from the higher charge's minimum (x = 0) to the lower's (x = 1). A charge's relaxation energy is its energy at the other's structure above its own minimum. Its phonon energy is from the cell's curvature along Q about that minimum, and its Huang–Rhys factor counts the phonons in its relaxation. A barrier on the curves is the least classical energy at which the two states meet, with the carrier at its band's edge. Tunnelling or a crossing off the line can make a real activation energy far lower, and a repulsive centre's field adds to it. Marcus's is (released − λ)²/4λ, for the mean relaxation energy λ, where the two are within twofold. A capture is inverted if it releases more than the final charge's relaxation energy. Light's energies are vertical ones, between the level and that band's edge. They're given where they lie in the gap and both charges keep the carrier on the defect, and don't show that it glows. A width is at half height, for a Gaussian. It takes one vibration along the line for all those in the cell, and so is narrower than they would give wherever soft and stiff ones both take part. A cross-section is for direct capture by many phonons alone, into one final structure, and is the coefficient over √(3kT/m), with the density-of-states mass. It leaves out capture through excited or hydrogen-like states, other vibrations, Auger capture and light, so a real one can be far larger. The carrier is taken to be in its band, though many oxides trap holes by themselves. A host's atom between the sites, with an empty site beside it, has sometimes just swung aside by about 1 Å, with its bonds whole. A small v is a vacancy.", "notes_with_values_in_HSE06_unless_they_name_another_method": ["Some of these results are doubtful; see the notes after them."], "band_gap_eV": {"HSE06": 3.21, "DD-r²SCAN": 3.69, "HISS": 4.06, "r²SCAN": 2.36}, "level_above_valence_band_eV": {"HSE06": 0.74, "DD-r²SCAN": 1.04, "HISS": 1.15, "r²SCAN": 0.28}, "distance_between_the_minima_u½Å": {"HSE06": 2.03, "DD-r²SCAN": 2.05, "HISS": 2.05, "r²SCAN": 1.84}, "longest_move_of_an_atom_Å": {"HSE06": 0.15, "DD-r²SCAN": 0.15, "HISS": 0.14, "r²SCAN": 0.14}, "part_of_each_relaxation_energy_from_ions_beyond_the_cell_eV": 0.14, "states": [{"charge": 1, "net_spin_μB": 1, "structure_in_HSE06": "One K lies on a 4-fold site of Ga, with 5 N at 2.36 to 3.21 Å.", "relaxation_energy_eV": {"HSE06": 0.6, "DD-r²SCAN": 0.65, "HISS": 0.72, "r²SCAN": 0.35}, "phonon_energy_meV": {"HSE06": 31, "DD-r²SCAN": 32, "HISS": 33, "r²SCAN": 29}, "Huang_Rhys_factor": {"HSE06": 16.0, "DD-r²SCAN": 18.0, "HISS": 19.0, "r²SCAN": 8.7}}, {"charge": 0, "net_spin_μB": 2, "structure_in_HSE06": "One K lies on a 4-fold site of Ga, with 5 N at 2.35 to 3.05 Å.", "relaxation_energy_eV": {"DD-r²SCAN": 0.67, "HISS": 0.75}, "phonon_energy_meV": {"HSE06": 33, "DD-r²SCAN": 34, "HISS": 36, "r²SCAN": 28}, "Huang_Rhys_factor": {"HSE06": 15.0, "DD-r²SCAN": 17.0, "HISS": 18.0, "r²SCAN": 7.9}}], "electron_capture": {"reaction": "K_Ga(+1) + e⁻ → K_Ga(0)", "centre": "attractive", "energy_released_eV": {"HSE06": 2.48, "DD-r²SCAN": 2.65, "HISS": 2.91, "r²SCAN": 2.09}, "barrier_rests_on_an_extended_curve_in": "HSE06, DD-r²SCAN, HISS and r²SCAN", "barrier_on_the_curves_eV": {"HSE06": "1.1 to 1.4, by whether the extension is straight or follows the carrier's eigenvalue, whose 1.1 is usually the nearer", "DD-r²SCAN": "1.2 to 1.6, by whether the extension is straight or follows the carrier's eigenvalue, whose 1.2 is usually the nearer", "r²SCAN": "0.9 to over 2.5, by whether the extension is straight or follows the carrier's eigenvalue, whose 0.9 is usually the nearer"}, "Marcus's_barrier_eV": {"HSE06": 1.53, "DD-r²SCAN": 1.5, "HISS": 1.61, "r²SCAN": 2.28}, "emitted_light_eV": {"HSE06": 1.91, "DD-r²SCAN": 1.98, "HISS": 2.16, "r²SCAN": 1.77}, "its_width_at_0_K_eV": {"DD-r²SCAN": 0.38, "HISS": 0.43}, "absorbed_light_that_frees_the_carrier_eV": {"HSE06": 3.08, "DD-r²SCAN": 3.3, "HISS": 3.63}, "doubts_on_the_cross_section": "The coupling was taken at a minimum beyond the stretch over which the curves follow one orbital, so it may be another orbital's. An attractive centre often captures much faster through its hydrogen-like states.", "direct_multiphonon_cross_section_at_300_K_cm²": {"HISS": "under 1e-24"}, "in_HSE06": {"coupling_eV_per_u½Å": 0.0082, "coupling_taken_at": "K_Ga(0)", "Sommerfeld_factor_at_300_K": 7.4}}, "hole_capture": {"reaction": "K_Ga(0) + h⁺ → K_Ga(+1)", "centre": "neutral", "energy_released_eV": {"HSE06": 0.74, "DD-r²SCAN": 1.04, "HISS": 1.15, "r²SCAN": 0.28}, "barrier_rests_on_an_extended_curve_in": "HSE06 and DD-r²SCAN", "barrier_on_the_curves_eV": {"HSE06": 0.01, "DD-r²SCAN": 0.07, "HISS": 0.07, "r²SCAN": 0.01}, "Marcus's_barrier_eV": {"HSE06": 0.01, "DD-r²SCAN": 0.06, "HISS": 0.06, "r²SCAN": 0.0}, "emitted_light_eV": {"HSE06": 0.14, "DD-r²SCAN": 0.39, "HISS": 0.43}, "absorbed_light_that_frees_the_carrier_eV": {"HSE06": 1.31, "DD-r²SCAN": 1.71, "HISS": 1.9, "r²SCAN": 0.6}, "no_cross_section": "No usable electron–phonon coupling was obtained."}, "agreement_between_methods": {"the_level_lies": {"in the gap's lower half": "HSE06, DD-r²SCAN, HISS and r²SCAN"}, "the_electron's_capture_is": {"inverted": "HSE06, DD-r²SCAN, HISS and r²SCAN"}, "the_hole's_capture_is": {"inverted": "HSE06, DD-r²SCAN and HISS", "not inverted": "r²SCAN"}, "range_of_λ_among_the_hybrids_as_percent_of_its_mean": 23}, "atoms_in_HSE06": {"orbital_that_takes_the_carrier": "By Löwdin's projections at x = 0.5 and one k-point, which can make like atoms differ, it has 71% on N3 (mostly p) and 5% on N9 (mostly p), and 5% on the half of the atoms that is furthest from the defect.", "bonds_and_near_distances_that_change_most_Å_from_+1_to_0": ["N5–K1 3.206 → 3.051", "Ga1–N3 1.954 → 1.870", "Ga2–N3 1.954 → 1.870", "Ga3–N3 1.953 → 1.872", "Ga4–N10 1.946 → 1.985", "Ga2–N6 1.932 → 1.966"], "columns": "atom | place at x = 0, in Å from the defect's middle | move to x = 1, in Å | moments at x = 0 and 1, in μB | Bader charges likewise", "nearest_atoms": ["K1 | 0.00 0.00 0.00 | 0.00 -0.01 -0.15 | 0.06 0.11 | 0.77 0.75", "N1 | -1.99 0.96 -0.82 | -0.03 0.01 -0.01 | 0.73 0.73 | -1.25 -1.25", "N2 | 2.00 0.96 -0.82 | 0.03 0.01 -0.01 | 0.73 0.73 | -1.25 -1.25", "N3 | 0.00 -0.18 2.38 | 0.00 0.00 -0.12 | -0.71 0.01 | -1.27 -1.71", "N4 | 0.00 -2.28 -0.74 | 0.00 -0.05 -0.02 | 0.01 0.02 | -1.70 -1.70", "N5 | 0.00 -0.17 -3.20 | 0.00 0.00 0.01 | 0.02 0.02 | -1.67 -1.67", "Ga1 | -1.68 0.78 2.65 | 0.09 -0.05 -0.03 | -0.02 0.00 | 1.68 1.69", "Ga2 | 1.68 0.78 2.65 | -0.09 -0.05 -0.03 | -0.02 0.00 | 1.69 1.69", "Ga3 | 0.00 -2.12 2.62 | 0.00 0.10 -0.02 | -0.02 0.00 | 1.69 1.69", "N6 | 3.19 -0.18 1.93 | 0.00 0.00 0.01 | 0.00 0.00 | -1.68 -1.69", "N7 | 1.60 0.74 4.58 | 0.01 0.01 0.01 | -0.04 0.00 | -1.67 -1.69", "N8 | -1.61 0.75 4.57 | -0.01 0.01 0.00 | -0.04 0.00 | -1.67 -1.69", "N9 | -0.01 -2.04 4.56 | 0.00 -0.02 0.01 | -0.04 0.00 | -1.67 -1.69", "Ga4 | -0.01 -0.19 5.17 | 0.00 0.00 -0.06 | -0.01 0.00 | 1.70 1.70", "N10 | 0.00 -0.18 7.12 | 0.00 0.00 -0.02 | 0.00 0.00 | -1.69 -1.69"]}, "curves_in_HSE06": {"columns": "x | Q in u½Å | the cell's energy in eV above its own minimum, of K_Ga(+1) | of K_Ga(0). Brackets mark a point that the curve leaves out, as one charge's electrons are changing their state there or before it, and a dash one that wasn't obtained.", "points": ["-2.44 | -4.95 | 2.585 | (3.230)", "-1.76 | -3.58 | 1.389 | (1.986)", "-1.14 | -2.31 | 0.592 | (1.146)", "-0.54 | -1.10 | 0.138 | (0.648)", "0.00 | 0.00 | 0.000 | (0.428)", "0.25 | 0.51 | 0.030 | 0.277", "0.50 | 1.01 | 0.118 | 0.129", "0.75 | 1.52 | 0.264 | 0.033", "1.00 | 2.03 | (0.456) | 0.000", "1.52 | 3.08 | (0.652) | 0.149", "2.03 | 4.12 | – | 0.609", "2.55 | 5.17 | – | 1.407", "3.09 | 6.27 | – | 2.606"]}, "host_crystal": {"primitive_cell_Å": ["3.1839 0.0000 0.0000", "-1.5920 2.7574 0.0000", "0.0000 0.0000 5.1846"], "supercell_matrix": [[3, -1, 1], [-2, -3, 2], [1, -2, -2]], "nearest_image_Å": 12.6, "means_over_directions_in_r²SCAN": {"optical_permittivity": 5.43, "static_permittivity": 9.95, "mean_longitudinal_optical_phonon_meV": 91}, "masses_of_one_band_and_valley_in_HSE06": {"electron": {"density_of_states": 0.2, "harmonic_mean": 0.2}, "hole": {"density_of_states": 1.4, "harmonic_mean": 0.51}}}, "notes_on_the_results": {"notes_with_values_in_HSE06_unless_they_name_another_method": ["In the search for starts K_Ga(+1) had another spin within 0.1 eV, so its spin is undecided.", "K_Ga(+1) has opposed moments, and may be a broken-symmetry stand-in for its true spin state.", "In the search for starts K_Ga(0) had another spin within 0.1 eV, so its spin is undecided.", "In HSE06, DD-r²SCAN, HISS and r²SCAN K_Ga(0) changes its electronic state on the way to the conduction band, probably as its remaining hole hops to the carrier's atom. Its curve is extended from before that change.", "In HSE06 the carrier changes its orbital on the defect between the minima. The curves keep to one orbital, so barriers beyond that change are less sure."]}, "run_times": ["HSE06 relaxation and search for lower electronic states in our DFT code, 3 runs (156 atoms): 31 to 43 s each on one H200.", "HSE06 in our DFT code: both charges' relaxations, the points of both curves, and the searches for lower electronic states (156 atoms): 603 s on one H200.", "HSE06 relaxation of the perfect supercell, and band edges in the primitive cell, in our DFT code (156 atoms): 19 s on one H200.", "HSE06 electron–phonon couplings with the band edges in our DFT code (156 atoms): 455 s on one H200.", "DD-r²SCAN in our DFT code: both charges' relaxations, the points of both curves, and the searches for lower electronic states (156 atoms): 317 s on one H200.", "DD-r²SCAN relaxation of the perfect supercell, and band edges in the primitive cell, in our DFT code (156 atoms): 17 s on one H200.", "HISS in our DFT code: both charges' relaxations, the points of both curves, and the searches for lower electronic states (156 atoms): 253 s on one H200.", "HISS relaxation of the perfect supercell, and band edges in the primitive cell, in our DFT code (156 atoms): 28 s on one H200.", "r²SCAN in our DFT code: both charges' relaxations, the points of both curves, and the searches for lower electronic states (156 atoms): 1,025 s on 32 vCPUs (AMD EPYC).", "r²SCAN relaxation of the perfect supercell, and band edges in the primitive cell, in our DFT code (156 atoms): 12 s on one H200."]}